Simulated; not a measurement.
{"reaction": "[Ru(NH₃)₅(H₂O)]³⁺ + e⁻ ⇌ [Ru(NH₃)₅(H₂O)]²⁺", "what": "Reduction of Ru(III) with 5 × ammonia, at a net charge of +3, to Ru(II), with no proton", "ligand": {"name": "ammonia", "as_a_neutral_molecule": "NH₃", "SMILES_without_its_movable_protons,_and_with_its_donors_numbered": "[NH3:1]"}, "about": "An equilibrium in water at 25 °C and infinite dilution, of the sort that decides what wet etches, cleans and polishes dissolve and keep in solution. A complex here has one central atom, and is given in its lowest form found, with whatever number of bound waters that has. Ions and ligands are crossed to fill series, so many of these species would really precipitate, polymerise or react further, or form too slowly to be seen, and none of that is considered.", "series": ["Reduction of M(III) with 5 × ammonia, at a net charge of +3, to M(II), with no proton", "Reduction of Ru(III) with 5 × L, at a net charge of +3, to Ru(II), with no proton", "Reduction of Ru(III) with n × ammonia, at a net charge of +3, to Ru(II), with no proton", "Reduction of Ru(III) with 5 × ammonia, at a net charge of q, to Ru(II), with no proton"], "method": {"solvent": "There are two models of the water, both inside a continuum. The fuller one gives each solute 12 explicit outer waters, beyond any that are bound to its centre. The other has no outer waters. The continuum has no hydrogen bonds, and hydrates small or highly charged ions too weakly, so without outer waters a reaction that neutralises charge is often too favourable by many powers of ten.", "structures": "The learned potential OrbMol-v2, with a cheap continuum and corrections from DFT, searched the number of bound waters, the donors, the protons' places, the shape and the conformation. The lowest forms were then relaxed in B3LYP-D4 by PySCF, in C-PCM water with SMD's radii, with def2-SVP on H to F, def2-TZVP on heavier atoms (less the main groups' f functions), and diffuse functions on N, chalcogens and halogens. They were ranked by their free energy in ωB97M-V, the main method, less 8 kJ/mol for each bound water, which is our estimate of its gain from outer waters. The lowest was given outer waters, as were any close second and any likely form with one or two more bound waters, which may last only among outer ones. The lowest of those was then taken, by that method and the potential's vibrations, or by DFT's own where those were in doubt. It's used in every method. The model with no outer waters uses the form from which that cluster was begun, which needn't be its own lowest. Except under its clusters, a species is described below as it is with no outer waters.", "outer_waters": "The learned potential searched about 250 arrangements of the outer waters on that form, and B3LYP-D4 relaxed the whole of the likeliest cluster in which the solute keeps its protons and ligands. Its vibrations are from one-sided differences of DFT's forces, less the potential's estimate of their anharmonic error. A solute X has the chemical potential of X(H₂O)₁₂, less that of (H₂O)₁₂ at a twelfth of the liquid's concentration. One minimum so stands for the liquid's many arrangements. Bound waters may come off as it relaxes, which leaves more than 12 outer ones, and those further ones are subtracted at water's own chemical potential. The solute's conformation isn't searched again among the waters, so it may keep an inner hydrogen bond that they would really open. A free ligand, or an ion with only water's ligands, usually has the mean of two or three independent searches. Any CCSD(T) value with outer waters is ωB97M-V's, plus what CCSD(T) changes in the reaction without them, in which each proton is for this counted as H₃O⁺ less H₂O. There is none if a species has another form among the waters.", "free_energies": "All methods share the terms for nuclear motion: a rigid rotor with B3LYP-D4's unscaled harmonic vibrations, from differences of its forces, with Grimme's free-rotor entropy for modes under about 100 cm⁻¹. Small imaginary wavenumbers, which waters' nearly free turns often give, count as real. The terms include the spin's multiplicity and the symmetry number, which for a complex and its clusters is that of its donors on the nearest ideal polyhedron, halved if it's chiral and its ligand isn't. A linear complex has the whole molecule's, if that is larger. Other forms, conformers and orbital degeneracy aren't counted. Solutes are at 1 mol/L, and water is the pure liquid.", "energies": "Final energies are single points by PySCF, in the def2-TZVPD basis with density fitting, in SMD's continuum of water at 25 °C, with SMD18's radii for Br and I and at least 2 Å for each metal. Elements past Kr have def2's scalar-relativistic core potentials, and there is no other relativity, no spin–orbit coupling and no counterpoise correction. The second continuum is C-PCM, with 1.2 times the van der Waals radii (1.32 Å for H, and at least 2.4 Å for metals) and no surface tensions. The values in a vacuum are on the same structures. There most ions with two or more negative charges don't bind their last electrons, which only the basis holds in. Open shells are unrestricted. Several fillings of the centre's open shell were tried where its levels lie close.", "water": "With outer waters, a water molecule's chemical potential is the step from (H₂O)₁₂ to (H₂O)₁₃, by the means of about 16 searches of each. Without them, it's that of one molecule in the continuum, at 55.34 mol/L.", "protons": "With outer waters, the proton's chemical potential is calculated, as the step from (H₂O)₁₂ to H⁺(H₂O)₁₂. Without them it isn't calculated: its hydration free energy is −1112.5 kJ/mol, which Tissandier and colleagues derived from measurements (as given by Kelly, Cramer and Truhlar, J. Phys. Chem. B 111, 408).", "electrons": "The electron is at the standard hydrogen electrode, with H₂ gas at 1 bar calculated in the same method.", "properties": "Charges, spins and Wiberg's bond orders are of ωB97M-V's orbitals in SMD, in intrinsic atomic orbitals that are built on the free atoms' Hartree–Fock orbitals. The frontier levels are that calculation's too, where the lowest empty one is often a diffuse state, and the dipole is about the centre of mass.", "tests": "Of 464 species that were searched again with twice the starts, 13 came out over 14 kJ/mol lower with outer waters, which is 2.5 powers of ten in a constant, and 13 as much higher. The largest fall was 25 kJ/mol. Of 925 searches of outer waters on ions that had several, 1 ended over 25 kJ/mol above their middle one, or the lower of two. Such a stray is left out, but wouldn't be noticed in a complex with a ligand, which nearly always has only one. In 189 reactions with no outer waters, ωB97M-V/def2-QZVPPD was 2.9 kJ/mol from the main method on average (4.2% of their free energies' mean size). In 189 reactions with no outer waters, ωB97M-V by Psi4 was 0.9 kJ/mol from the main method on average (1.3% of their free energies' mean size).", "runs": "The runs below include those on rival forms, whose warnings needn't apply to the forms that are used."}, "results": [{"model": "with 12 outer waters", "equation": "[Ru(NH₃)₅(H₂O)]³⁺ + e⁻ ⇌ [Ru(NH₃)₅(H₂O)]²⁺", "known_error": "Against 76 potentials that were measured, or follow from measured constants, ωB97M-V's values with 12 outer waters were 0.20 V off on average (34% of their mean size), with a mean error of +0.12. The other methods' average misses were: PBE0-D3(BJ) 0.19, r²SCAN-D4 0.31, CCSD(T) 0.08 (on 12). Between like-charged cases that differ only in the ion or the ligand, the 104 changes were off by 35% of their measured mean size, and 96% of the 83 of 0.2 V or more had the right sign. Within one oxidation state, the 46 changes were off by 14% of their measured mean size, and 100% of the 35 of 0.2 V or more had the right sign. The check of ωB97M-V, whose marks were 0.3 V, 50% and 85%, was passed. For the 11 with this case's charges, the mean error was +0.10, with a standard deviation of 0.11. For the 5 with this ion, the mean error was +0.05, with a standard deviation of 0.07. For the 5 with this ligand, the mean error was +0.09, with a standard deviation of 0.03.", "scatter": "Independent searches of one solute's outer waters scatter by about 6 kJ/mol, which here is a standard deviation of about 0.08 in the value.", "standard potential against the hydrogen electrode, in V": {"ωB97M-V": 0.23, "PBE0-D3(BJ)": 0.11, "r²SCAN-D4": -0.1}, "agreement": "The 3 methods differ in sign, and span 0.33, or 143% of ωB97M-V's value. They share the structures and the model of the water, whose errors aren't in that spread."}, {"model": "with no outer waters", "equation": "[Ru(NH₃)₅(H₂O)]³⁺ + e⁻ ⇌ [Ru(NH₃)₅(H₂O)]²⁺", "known_error": "Against 76 potentials that were measured, or follow from measured constants, ωB97M-V's values with no outer waters were 0.47 V off on average (83% of their mean size), with a mean error of +0.43. The other methods' average misses were: PBE0-D3(BJ) 0.36, r²SCAN-D4 0.27, LC-ωPBE-D3(BJ) 0.44, CCSD(T) 0.29 (on 12). Between like-charged cases that differ only in the ion or the ligand, the 104 changes were off by 29% of their measured mean size, and 99% of the 83 of 0.2 V or more had the right sign. Within one oxidation state, the 46 changes were off by 18% of their measured mean size, and 100% of the 35 of 0.2 V or more had the right sign. The check of ωB97M-V, whose marks were 0.3 V, 50% and 85%, was missed. For the 11 with this case's charges, the mean error was +0.71, with a standard deviation of 0.29. For the 5 with this ion, the mean error was +0.47, with a standard deviation of 0.24. For the 5 with this ligand, the mean error was +0.44, with a standard deviation of 0.12.", "standard potential against the hydrogen electrode, in V": {"ωB97M-V": 0.48, "PBE0-D3(BJ)": 0.15, "r²SCAN-D4": -0.03, "LC-ωPBE-D3(BJ)": 0.1}, "agreement": "The 4 methods differ in sign, and span 0.51, or 106% of ωB97M-V's value. They share the structures and the model of the water, whose errors aren't in that spread.", "in_another_continuum": {"ωB97M-V in C-PCM": 0.72}}], "free_energy's_parts_kJ_per_mol, with H₂ as the reductant": {"ωB97M-V energy in a vacuum": 81.2, "ωB97M-V SMD solvation": 1011.3, "the protons' cited hydration": -1112.5, "B3LYP-D4 nuclear motion, with spin and symmetry": -26.2, "total with no outer waters": -46.3, "ωB97M-V change to the model with outer waters": 23.8, "total with 12 outer waters": -22.4}, "species": [{"species": "[Ru(NH₃)₅(H₂O)]³⁺", "spin": "doublet", "spins_tried": ["doublet"], "ωB97M-V_⟨S²⟩": 0.754, "coordination_number": 6, "shape": "octahedral", "opposite_each_other": ["H₂O and NH₃", "NH₃ and NH₃", "NH₃ and NH₃"], "bonds_to_the_centre": [{"donor": "NH₃", "B3LYP-D4_lengths_Å": [2.079, 2.116, 2.117, 2.118, 2.118], "ωB97M-V_bond_orders": [0.48, 0.41, 0.41, 0.41, 0.41]}, {"donor": "H₂O", "B3LYP-D4_lengths_Å": [2.071], "ωB97M-V_bond_orders": [0.34]}], "ωB97M-V_charges_e": {"Ru": 1.26, "NH₃, on average": 0.3, "H₂O": 0.23}, "ωB97M-V_spin_on_the_centre": 1.01, "most_positive_proton": {"on": "O", "ωB97M-V_charge_e": 0.453, "B3LYP-D4_bond_length_Å": 0.973}, "ωB97M-V_levels_eV": {"highest filled": -10.063, "lowest empty": -1.388}, "ωB97M-V_dipole_D": 1.18, "ωB97M-V_SMD_solvation_energy_kJ_per_mol": -1813.5, "B3LYP-D4_zero_point_energy_kJ_per_mol": 585.5, "symmetry_number": 4, "searched": {"relaxations by the learned potential": 660, "constitutions ranked by DFT": 8, "forms that DFT began to relax": 10}, "B3LYP-D4_harmonic_wavenumbers_cm⁻¹": "20i 58 75 104 135 141 165 174 176 199 213 215 223 229 274 316 438 444 445 455 469 495 695 701 714 737 755 757 764 790 796 818 835 1302 1310 1326 1330 1346 1575 1576 1582 1584 1585 1587 1590 1592 1600 1603 1607 3423 3430 3432 3432 3433 3518 3526 3527 3528 3528 3528 3537 3539 3539 3541 3715 3797", "B3LYP-D4_atoms_Å": "Ru 0.000 0.000 0.000; N 0.185 0.899 -1.909; H -0.623 1.464 -2.187; H 0.999 1.523 -1.941; H 0.328 0.212 -2.657; N -1.291 -1.433 -0.776; H -0.973 -2.394 -0.610; H -2.225 -1.361 -0.355; H -1.432 -1.336 -1.788; N -0.187 -0.900 1.906; H 0.373 -1.750 2.027; H 0.112 -0.251 2.642; H -1.154 -1.158 2.133; N -1.630 1.284 0.423; H -1.384 1.943 1.169; H -2.462 0.782 0.753; H -1.935 1.852 -0.374; N 1.635 -1.278 -0.422; H 1.721 -2.072 0.219; H 1.593 -1.673 -1.368; H 2.522 -0.766 -0.370; O 1.264 1.421 0.819; H 1.343 2.314 0.442; H 2.123 1.179 1.207", "its_clusters_with_outer_waters": [{"hydrogen_bonds_given_to_the_outer_waters": 12, "hydrogen_bonds_taken_from_them": 1, "ωB97M-V_charge_on_them_e": 0.46, "B3LYP-D4_bonds_to_the_centre_Å": {"NH₃": [2.079, 2.114, 2.117, 2.126, 2.131], "H₂O": [2.077]}, "ωB97M-V_chemical_potential_less_that_with_no_outer_waters_kJ_per_mol": -12.2}], "the_first_cluster's_B3LYP-D4_atoms_Å": "Ru 0.000 0.000 0.000; N 0.658 0.741 -1.867; H 0.129 0.331 -2.647; H 0.579 1.763 -1.919; H 1.642 0.516 -2.040; N -1.602 -0.985 -0.886; H -1.591 -1.983 -0.623; H -2.508 -0.609 -0.589; H -1.551 -0.958 -1.915; N -0.773 -0.790 1.805; H -0.638 -1.799 1.894; H -0.336 -0.366 2.627; H -1.785 -0.610 1.865; N -1.233 1.703 0.346; H -1.197 1.997 1.329; H -2.218 1.543 0.123; H -0.936 2.510 -0.210; N 1.283 -1.661 -0.338; H 1.249 -2.365 0.412; H 1.071 -2.165 -1.206; H 2.256 -1.352 -0.412; O 1.612 0.944 0.908; H 1.524 1.920 1.107; H 2.499 0.815 0.441; O 3.427 2.822 -2.026; H 3.378 2.625 -2.974; H 2.532 3.168 -1.788; O 0.049 -3.535 -2.490; H -0.446 -3.771 -1.669; H 0.248 -4.373 -2.933; O 1.233 3.509 1.512; H 1.983 3.953 1.936; H 0.587 3.301 2.234; O 0.920 3.696 -1.230; H 0.681 4.585 -1.532; H 0.987 3.757 -0.250; O -0.465 2.400 3.300; H -0.784 2.832 4.106; H 0.153 1.698 3.601; O -0.716 -1.208 -3.728; H -0.466 -2.106 -3.403; H -1.357 -1.357 -4.439; O -1.221 -3.816 -0.055; H -1.860 -4.520 0.128; H -0.554 -3.860 0.669; O 1.238 -2.389 4.106; H 0.489 -2.481 4.714; H 1.328 -1.419 3.960; O 3.785 0.625 -0.479; H 4.629 0.713 -0.010; H 3.727 1.417 -1.078; O 1.493 0.368 3.666; H 2.223 0.698 4.212; H 1.771 0.512 2.736; O -3.663 -0.237 1.292; H -4.044 0.580 1.650; H -4.329 -0.916 1.480; O 0.849 -3.759 1.775; H 1.400 -4.554 1.817; H 0.978 -3.295 2.642"}, {"species": "[Ru(NH₃)₅(H₂O)]²⁺", "spin": "singlet", "spins_tried": ["singlet"], "coordination_number": 6, "shape": "octahedral", "opposite_each_other": ["H₂O and NH₃", "NH₃ and NH₃", "NH₃ and NH₃"], "bonds_to_the_centre": [{"donor": "NH₃", "B3LYP-D4_lengths_Å": [2.114, 2.147, 2.147, 2.148, 2.15], "ωB97M-V_bond_orders": [0.42, 0.36, 0.36, 0.36, 0.36]}, {"donor": "H₂O", "B3LYP-D4_lengths_Å": [2.209], "ωB97M-V_bond_orders": [0.23]}], "ωB97M-V_charges_e": {"Ru": 0.74, "NH₃, on average": 0.22, "H₂O": 0.14}, "most_positive_proton": {"on": "O", "ωB97M-V_charge_e": 0.427, "B3LYP-D4_bond_length_Å": 0.971}, "ωB97M-V_levels_eV": {"highest filled": -7.547, "lowest empty": 0.588}, "ωB97M-V_dipole_D": 2.08, "ωB97M-V_SMD_solvation_energy_kJ_per_mol": -802.2, "B3LYP-D4_zero_point_energy_kJ_per_mol": 576.5, "symmetry_number": 4, "searched": {"relaxations by the learned potential": 440, "constitutions ranked by DFT": 6, "forms that DFT began to relax": 4}, "B3LYP-D4_harmonic_wavenumbers_cm⁻¹": "68i 36 61 77 93 104 143 149 167 171 175 177 203 211 212 328 399 399 412 418 438 527 609 621 635 670 689 694 708 710 718 730 733 1257 1262 1265 1273 1290 1594 1596 1598 1598 1599 1600 1603 1604 1606 1606 1611 3424 3426 3426 3428 3430 3520 3520 3521 3523 3524 3526 3526 3528 3529 3530 3743 3815", "B3LYP-D4_atoms_Å": "Ru 0.000 0.000 0.000; N 1.559 -0.262 1.453; H 2.037 0.611 1.698; H 1.220 -0.648 2.339; H 2.298 -0.901 1.141; N -0.991 -1.756 0.741; H -2.012 -1.668 0.759; H -0.796 -2.584 0.170; H -0.721 -2.009 1.697; N -1.558 0.253 -1.461; H -1.379 -0.266 -2.326; H -2.474 -0.067 -1.134; H -1.694 1.227 -1.747; N 0.996 1.741 -0.765; H 1.651 2.163 -0.099; H 0.351 2.492 -1.029; H 1.547 1.543 -1.606; N -1.086 1.195 1.364; H -1.108 2.186 1.106; H -0.710 1.169 2.317; H -2.067 0.913 1.450; O 1.081 -1.282 -1.438; H 1.275 -0.843 -2.282; H 1.941 -1.608 -1.128", "its_clusters_with_outer_waters": [{"hydrogen_bonds_given_to_the_outer_waters": 9, "hydrogen_bonds_taken_from_them": 1, "ωB97M-V_charge_on_them_e": 0.23, "B3LYP-D4_bonds_to_the_centre_Å": {"NH₃": [2.119, 2.143, 2.146, 2.152, 2.156], "H₂O": [2.211]}, "ωB97M-V_chemical_potential_less_that_with_no_outer_waters_kJ_per_mol": 4.6}], "the_first_cluster's_B3LYP-D4_atoms_Å": "Ru 0.000 0.000 0.000; N 1.626 0.321 1.358; H 1.829 1.317 1.479; H 1.478 -0.048 2.299; H 2.492 -0.111 1.026; N -0.782 -1.592 1.207; H -1.805 -1.609 1.230; H -0.497 -2.521 0.887; H -0.486 -1.541 2.186; N -1.618 -0.256 -1.402; H -1.412 -0.893 -2.175; H -2.473 -0.616 -0.968; H -1.876 0.642 -1.824; N 0.794 1.598 -1.203; H 1.184 2.357 -0.638; H 0.083 2.034 -1.797; H 1.548 1.289 -1.822; N -1.268 1.334 1.050; H -1.269 2.289 0.682; H -1.014 1.420 2.040; H -2.245 1.029 1.032; O 1.284 -1.484 -1.018; H 1.961 -1.069 -1.609; H 1.768 -2.026 -0.346; O 0.600 -0.591 -4.484; H 0.723 -0.845 -5.410; H 0.251 -1.399 -4.034; O 0.582 -4.496 2.424; H 1.199 -3.995 1.837; H -0.130 -4.800 1.841; O -0.675 4.409 0.133; H -0.034 4.089 0.814; H -1.272 5.005 0.608; O 2.777 -0.198 -2.882; H 3.581 -0.599 -3.244; H 2.081 -0.323 -3.576; O -0.228 -2.711 -2.915; H 0.132 -3.566 -3.190; H 0.344 -2.408 -2.166; O 2.403 -3.019 0.941; H 2.820 -2.545 1.710; H 3.090 -3.617 0.609; O 1.285 -0.641 4.456; H 0.658 -1.415 4.443; H 1.561 -0.557 5.382; O 3.451 -1.851 3.155; H 4.098 -1.156 2.959; H 2.724 -1.393 3.637; O -0.315 -2.814 4.393; H -0.032 -3.424 3.665; H -1.248 -2.621 4.215; O -1.933 2.950 -1.917; H -2.237 3.585 -2.581; H -1.521 3.499 -1.213; O 1.121 3.428 1.983; H 1.661 4.099 2.426; H 0.733 2.885 2.711; O -0.045 1.738 3.840; H 0.415 0.907 4.107; H -0.417 2.105 4.656"}], "run_times": ["a search by a learned potential (OrbMol-v2, with a cheap continuum), with single points by B3LYP-D4 in C-PCM water in PySCF, 3 runs (27 atoms): 106 to 217 s each on 16 vCPUs (AMD EPYC, Intel Xeon).", "relaxation of the likeliest forms by B3LYP-D4 in C-PCM water, in PySCF, 3 runs (24 atoms): 485 to 1,459 s each on 8 vCPUs (AMD EPYC).", "a search by a learned potential (OrbMol-v2, with a cheap continuum), with single points and forces by B3LYP-D4 in C-PCM water in PySCF, 2 runs (27 atoms): 166 to 268 s each on 16 vCPUs (AMD EPYC, Intel Xeon).", "a search by a learned potential (OrbMol-v2, with a cheap continuum), with single points by B3LYP-D4 in C-PCM water in PySCF (3 atoms): 18 s on 8 vCPUs (AMD EPYC).", "relaxation of the likeliest forms by B3LYP-D4 in C-PCM water, in PySCF (3 atoms): 17 s on 4 vCPUs (AMD EPYC).", "vibrations by B3LYP-D4 in C-PCM water, in PySCF, 2 runs (2 to 3 atoms): 5 to 7 s each on 4 vCPUs (AMD EPYC).", "def2-TZVPD single points in PySCF, in four functionals in SMD water, and in ωB97M-V also in C-PCM and a vacuum, 6 runs (2 to 24 atoms): 5 to 494 s each on 4 vCPUs (AMD EPYC, Intel Xeon).", "vibrations by B3LYP-D4 in C-PCM water, in PySCF, 2 runs (24 atoms): 511 to 647 s each on 16 vCPUs (AMD EPYC).", "a search of outer waters by a learned potential (OrbMol-v2, with a cheap continuum), 2 runs (60 atoms): 1,180 to 1,251 s each on 32 vCPUs (AMD EPYC).", "relaxation with outer waters by B3LYP-D4 in C-PCM water, in PySCF, 2 runs (60 atoms): 1,526 to 2,097 s each on 16 vCPUs (AMD EPYC).", "vibrations with outer waters by B3LYP-D4 in C-PCM water, in PySCF, 7 runs (60 atoms): 1,678 to 2,535 s each on 32 vCPUs (AMD EPYC).", "def2-TZVPD single points in PySCF, in three functionals in SMD water, 2 runs (60 atoms): 1,673 to 1,735 s each on 16 vCPUs (AMD EPYC, Intel Xeon).", "relaxation by B3LYP-D4 in C-PCM water, in PySCF (2 atoms): 17 s on 4 vCPUs (AMD EPYC)."]}